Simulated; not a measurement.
{"formula": "Sr2Fe3O3S2", "space_group": "Pbam", "property": "Bader charges", "method": {"name": "r²SCAN, with Bader's analysis of the density", "program": "our DFT code", "known_error": "In our tests on over 100 crystals, our DFT code's and VASP's mean charges of an element differed by 0.01 e in the median, and by about 0.3 e at most, in perchlorates, where our DFT code's match a calculation with all the electrons."}, "notes": ["Sites are numbered by element in the order of the structure's list, and are given only where an element's atoms differ by 0.05 e or more.", "A Bader charge is not an oxidation state: in a salt it's usually smaller, and in an alloy it also counts how the atoms share the space.", "Our own script averages the atoms' charges, and gives any maximum of the density on a bond between two like atoms of a non-metal or metalloid to those atoms.", "The remaining notes are on the crystal's structure and ground state.", "r²SCAN can choose the wrong magnetic order, or give one to a crystal that really has none.", "r²SCAN puts the magnetic metals Cr, Fe and Co too low in energy beside many of their compounds, so this crystal's energy above the hull may be too high."], "caution": "The crystal's structure or ground state is in some doubt; see the notes after the results.", "structure": {"cell": {"a": 7.653, "b": 9.904, "c": 3.922}, "sites": [["Sr", "4g", 0.0909, 0.3417, 0], ["Fe", "2a", 0, 0, 0], ["Fe", "4h", 0.2469, 0.5851, 0.5], ["O", "2d", 0, 0.5, 0.5], ["O", "4g", 0.2325, 0.091, 0], ["S", "4h", 0.1008, 0.8404, 0.5]], "relaxed_in": "r²SCAN", "starting_structure": "a calculated one from the Open Quantum Materials Database"}, "values": {"mean_charges_e": {"Sr": 1.55, "Fe": 1.23, "O": -1.38, "S": -1.31}, "charges_of_unlike_sites_e": {"Fe1": 1.17, "Fe2": 1.25, "O1": -1.42, "O2": -1.37}, "mean_basin_volumes_Å3": {"Sr": 16.1, "Fe": 10.3, "O": 12.6, "S": 23.9}}, "ground_state": {"method": "r²SCAN", "program": "our DFT code", "energy_above_hull_meV_per_atom": 74, "magnetic_order": "antiferromagnetic"}, "notes_on_the_results": {"notes": ["The remaining notes are on the crystal's structure and ground state.", "In its magnetic order, a distortion shifts atoms by up to 0.08 Å, which is averaged out in the structure that is given.", "Without a U, the gap in r²SCAN of a compound with moments on an open d shell can be several times too narrow."]}, "run_times": {"this_property": ["Our DFT code, r²SCAN single point with Bader charges (40 atoms, 60 k-points, spin-polarised): 83 s on 16 vCPUs (AMD EPYC)."]}}